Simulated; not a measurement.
{"formula": "Cm3AsS5Cl2", "space_group": "Cc", "property": "electric field gradients and quadrupole couplings", "method": {"name": "r²SCAN", "program": "dft", "known_error": "In our tests on 74 crystals, none a known magnet or with a U, 83 quadrupole couplings lay typically 10% from the measured ones, but small ones can be far off, and in four salts with nearly degenerate d orbitals Fe's Mössbauer splittings were mostly 1.6 to 3 times too large."}, "notes": ["The gradients are for atoms at rest. Vzz is the tensor's principal value of largest size. A coupling is the size of eQVzz/h, for the isotope's tabulated quadrupole moment Q (Stone, IAEA, INDC(NDS)-0833, 2021). A site's number counts its element's sites in the structure's order.", "Spin–orbit coupling is left out, which can move the gradients at and beside Cm. In our tests it moved some heavy elements' by next to nothing, and Bi's in Bi₂Se₃ by over half.", "The gradients are those of the magnetic state, whose order, uneven filling of the orbitals or slight distortion can give a site a gradient or an asymmetry that the structure's symmetry forbids. Where it makes a site's atoms differ, the largest is given. An NQR line leaves out the hyperfine field of that order, which would split it.", "The remaining notes are on the crystal's structure and ground state.", "Nearly all the compounds of Cm from which the hull is built are copies of like elements' compounds, so a missing competing phase is likelier than usual.", "The gap in r²SCAN is typically 20 to 30% too narrow, by our tests.", "r²SCAN can choose the wrong magnetic order, or give one to a crystal that really has none."], "caution": "Some of these results are doubtful; see the notes after them.", "values": {"sites": {"Cm1": {"Vzz_1e21_V_per_m2": null}, "Cm2": {"Vzz_1e21_V_per_m2": null}, "Cm3": {"Vzz_1e21_V_per_m2": null}, "As": {"Vzz_1e21_V_per_m2": -16.7, "asymmetry": 0.06, "isotope": "75As", "quadrupole_coupling_size_MHz": 125, "highest_NQR_line_MHz": 62.7}, "S1": {"Vzz_1e21_V_per_m2": 15.4, "asymmetry": 0.09, "isotope": "33S", "quadrupole_coupling_size_MHz": 25.9, "highest_NQR_line_MHz": 12.9}, "S2": {"Vzz_1e21_V_per_m2": 1.38, "asymmetry": 0.83, "isotope": "33S", "quadrupole_coupling_size_MHz": 2.32, "highest_NQR_line_MHz": 1.29}, "S3": {"Vzz_1e21_V_per_m2": -1.01, "asymmetry": 0.37, "isotope": "33S", "quadrupole_coupling_size_MHz": 1.69, "highest_NQR_line_MHz": 0.866}, "S4": {"Vzz_1e21_V_per_m2": 15.4, "asymmetry": 0.35, "isotope": "33S", "quadrupole_coupling_size_MHz": 25.9, "highest_NQR_line_MHz": 13.2}, "S5": {"Vzz_1e21_V_per_m2": 15.0, "asymmetry": 0.27, "isotope": "33S", "quadrupole_coupling_size_MHz": 25.1, "highest_NQR_line_MHz": 12.7}, "Cl1": {"Vzz_1e21_V_per_m2": 5.19, "asymmetry": 0.73, "Vzz_axis": "at 30° to its shortest bond (to Cm)", "isotope": "35Cl", "quadrupole_coupling_size_MHz": 10.2, "highest_NQR_line_MHz": 5.56}, "Cl2": {"Vzz_1e21_V_per_m2": 5.82, "asymmetry": 0.72, "Vzz_axis": "at 31° to its shortest bond (to Cm)", "isotope": "35Cl", "quadrupole_coupling_size_MHz": 11.5, "highest_NQR_line_MHz": 6.22}}}, "structure": {"cell": {"a": 21.849, "b": 6.846, "c": 6.957, "beta": 98.83}, "sites": [["Cm", "4a", 0, 0.2015, 0], ["Cm", "4a", 0.1535, 0.2064, 0.6497], ["Cm", "4a", 0.3005, 0.2086, 0.1328], ["As", "4a", 0.4543, 0.1896, 0.9406], ["S", "4a", 0.0315, 0.4262, 0.6675], ["S", "4a", 0.0737, 0.0545, 0.3294], ["S", "4a", 0.2296, 0.0561, 0.3936], ["S", "4a", 0.3858, 0.0547, 0.4699], ["S", "4a", 0.4194, 0.4186, 0.1327], ["Cl", "4a", 0.1617, 0.3968, 0.0119], ["Cl", "4a", 0.2864, 0.4011, 0.7704]], "relaxed_in": "r²SCAN", "starting_structure": "a guess, made by putting other elements into another crystal's structure, with its cell estimated from like compounds, by learned potentials and a fit to DFT's volumes"}, "ground_state": {"method": "r²SCAN", "program": "dft", "energy_above_hull_meV_per_atom": 0, "magnetic_order": "ferrimagnetic", "kind_of_order_is_decided_in_this_method": false}, "notes_on_the_results": {"notes": ["In 10²¹ V/m², Vzz comes out as +16.2 (asymmetry 0.10) at Cm1, −14.8 (asymmetry 0.95) at Cm2 and +20.0 (asymmetry 0.58) at Cm3. That isn't given as a value, since the f shell may be partly filled, and this calculation can't be relied on for which of its orbitals are filled.", "By Löwdin's projections, Cl1's p orbital along the axis of Vzz holds 1.75 electrons, and the two across it 1.85 each on average; Cl2's p orbital along the axis of Vzz holds 1.74 electrons, and the two across it 1.85 each on average. These counts move charge from anions to cations, so they compare only between sites with like neighbours, and to about 0.03 electron. In our tests an imbalance of under 0.2 electron followed the gradient poorly.", "Where the asymmetry is near 1, Vzz's sign and axis say little.", "The remaining notes are on the crystal's structure and ground state.", "The magnetic order is undecided, since the lowest states are too close to rank with confidence.", "The gap depends on the order: in r²SCAN and on the same k-points, another state, with opposed spins and no net moment, has a gap that is 0.09 eV wider."]}, "run_times": {"this_property": ["r²SCAN single point with electric field gradients (22 atoms, 100 k-points, spin-polarised): 3.2 min on 16 vCPUs (Intel Xeon).", "r²SCAN single point (22 atoms, 100 k-points, spin-polarised): 2.9 min on 16 vCPUs (Intel Xeon).", "Together these used 98 vCPU-minutes."]}}